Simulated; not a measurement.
{"formula": "PtS", "space_group": "P4_2/m", "property": "point defect", "of": {"defect": "Se on S's site"}, "method": {"name": "r²SCAN supercell at one k-point, searched from several starting structures in PBEsol, corrected for its size, and set against HSE06's band edges", "program": "VASP 6.6.1, with our DFT code for the band edges and the permittivity, and pydefect 0.10.1 for the correction", "known_error": "This sort of defect wasn't checked systematically, but donors' levels deeper than 0.1 eV were 0.4 eV from measured ones on average, and anion vacancies' 0.6 eV; formation energies were 0.5 eV off for Schottky and Frenkel pairs, nearly all in halides, and a like calculation of neutral oxygen vacancies was 0.8 eV off."}, "notes": ["Charges from +2 to −2 were calculated, in a supercell of 64 atoms whose images lie 11.3 Å apart. There, at one mean-value k-point, away from Γ, VASP relaxed 13 defect structures with PBEsol, and then, with r²SCAN, the best at each charge that the defect held. A relaxation stops, often at its first step in the second functional, once it is predicted to gain under 4 meV more in the first or 8 meV in the second, and that gain is counted. One that runs out of steps may have up to 50 meV left. The size correction (after Kumagai and Oba) uses a static permittivity of 15.3 to 15.9 by axis, from our DFT code's perturbation theory with r²SCAN. That functional gives this crystal a direct gap of only 0.54 eV, so the permittivity is a rough one, from a coarse k-mesh that avoids the points of high symmetry.", "An electron that might trap itself beside it wasn't sought. Only the nearest neighbours are listed, so longer bonds may be left out.", "The remaining notes are on the crystal's structure and ground state.", "A real form can lie above another if it is made at high pressure or temperature. DFT can also misrank two forms, as r²SCAN puts rutile above anatase, and hcp Co above bcc."], "caution": "The crystal's structure or ground state is in some doubt; see the notes after the results.", "structure": {"cell": {"a": 6.45, "c": 6.616}, "sites": [["Pt", "2c", 0, 0.5, 0], ["Pt", "2e", 0, 0, 0.25], ["Pt", "4j", 0.4709, 0.2556, 0], ["S", "8k", 0.1937, 0.3072, 0.2269]], "relaxed_in": "r²SCAN", "starting_structure": "a calculated one from the Materials Project"}, "values": {"host_band_gap_eV": 1.25, "stable_charges": [0], "transition_levels": [], "formation_energy_with_fermi_level_at_valence_band_top_eV": {"0": 0.28}, "formation_energy_with_fermi_level_in_mid_gap_eV": 0.28, "growth_for_these_energies": {"favours_the_defect": "most", "chemical_potentials_from_elements_at_0_K_eV": {"Se": -0.89, "S": -1.02}, "in_equilibrium_with": ["solid Pt₄SeS₃ from the Materials Project"]}}, "ground_state": {"method": "r²SCAN", "program": "our DFT code", "energy_above_hull_meV_per_atom": 36, "magnetic_order": "none"}, "notes_on_the_results": {"notes": ["Aligned by the mean electrostatic potential, HSE06's valence-band top lies 0.56 eV below r²SCAN's, and its conduction-band bottom 0.30 eV above r²SCAN's, whose gap is 0.39 eV with the supercell's settings. These values leave out spin–orbit coupling, which narrows the ground state's gap by 0.07 eV. Unless it is said below, a deep level stays put while those edges move, so its depth changes by that edge's shift.", "The defect is neutral at every Fermi level, with no level in the gap.", "At a charge of 0, it has 4 Pt at 2.41 to 2.44 Å, where S had 4 Pt at 2.32 to 2.36 Å.", "The remaining notes are on the crystal's structure and ground state.", "The crystal lies 36 meV per atom above another structure of this formula, a measured one (COD 1011334) in space group P4_2/mmc.", "In r²SCAN, a gap as narrow as this crystal's is often half the real one, or less."]}, "run_times": {"this_property": ["Our DFT code, r²SCAN single point (16 atoms, 36 k-points): 6 s on 4 vCPUs (AMD EPYC).", "Our DFT code, HSE06 single point with band energies (16 atoms, 54 k-points, bands at 5 k-points): 1.7 min on 16 vCPUs (AMD EPYC).", "Our DFT code, r²SCAN single point with band energies (16 atoms, 5×5×5 k-mesh, bands at 4 k-points): 14 s on 4 vCPUs (AMD EPYC).", "Our DFT code, r²SCAN DFPT permittivity and Born charges with their ground state (16 atoms, 32 k-points): 2.5 min on 16 vCPUs (AMD EPYC).", "Our DFT code, r²SCAN DFPT Γ-point phonons with their ground state (16 atoms, 32 k-points): 10 min on 16 vCPUs (AMD EPYC).", "pydefect, finite-size charge corrections, 12 runs: 1 to 2 s each on 4 vCPUs (AMD EPYC), summing to 15 s.", "Its runs, timed or not, include those on the perfect crystal, and any on an element, but not those behind its hull of competing phases."]}}